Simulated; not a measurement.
{"formula": "NbV2Mo6", "space_group": "P-1", "property": "orbital make-up of the electronic states", "method": {"name": "r²SCAN, with Löwdin's projections of the states", "program": "our DFT code", "known_error": "In our tests on 61 crystals, our DFT code and VASP agreed within 0.05 eV on a centre and 1 point on a share nine times in ten, but another choice of orbitals often changes a share by 10 to 60% of itself, and typically moves a centre by 0.1 eV, or by 0.3 for an early metal's d and 0.7 for a metal's p."}, "notes": ["Our DFT code projects the states on free atoms' orbitals, made orthogonal by Löwdin's method, and our own script averages over energy, so counts and shares are approximate.", "A shell's centre is the mean energy of the middle 80% of its filled states, over all its element's atoms, and its marks are the means around their 10% and 90% points. Its count includes its share of the bonds, so a formally empty shell has one too.", "Energies are from the Fermi level, and states are counted down to −17 eV. A shell may have gaps between its marks, so its centre is a mean and needn't be a level. Weight in a distant band can pull a mark far out, and the centre too.", "Densities of states are of both spins, and are converged to about 5%, except beside narrow peaks and in dips. Those at the Fermi level are averaged over about 0.1 eV, so beside a steep edge they take in its tail.", "The rest of the states lies in shells that aren't named, such as most elements' outer s, or in no orbital, as between the atoms. Most metals' empty p shells aren't projected on, so their neighbours' counts and shares take in part of that weight."], "structure": {"cell": {"a": 2.731, "b": 6.77, "c": 7.673, "alpha": 100.85, "beta": 90.44, "gamma": 97.64}, "sites": [["Nb", "1a", 0, 0, 0], ["V", "2i", 0.3342, -0.0002, 0.66], ["Mo", "2i", 0.11, 0.3276, 0.5541], ["Mo", "2i", 0.222, 0.667, 0.1147], ["Mo", "2i", 0.4436, 0.3344, 0.2265]], "relaxed_in": "r²SCAN", "starting_structure": "a calculated one from the Alexandria database"}, "values": {"filled_shells": {"Nb 4d": {"electrons_per_atom": 4.3, "centre_eV": -2.21, "lower_mark_eV": -4.1, "upper_mark_eV": -0.6}, "V 3d": {"electrons_per_atom": 3.9, "centre_eV": -1.51, "lower_mark_eV": -3.4, "upper_mark_eV": -0.4}, "Mo 4d": {"electrons_per_atom": 5.2, "centre_eV": -2.59, "lower_mark_eV": -4.3, "upper_mark_eV": -0.8}}, "states_at_the_fermi_level_per_eV_per_atom": 0.54, "mean_states_per_eV_per_atom_in_ranges_from_the_fermi_level": {"−1.5 to 0 eV": 1.11, "−0.3 to 0 eV": 0.63, "0 to 0.3 eV": 0.52, "0 to 1.5 eV": 0.72}, "shares_at_the_fermi_level_percent": {"Mo 4d": 48, "V 3d": 27, "Nb 4d": 8, "the rest": 17}, "states_at_the_fermi_level_per_eV_per_atom_of_its_element": {"Nb 4d": 0.36, "V 3d": 0.66, "Mo 4d": 0.38}}, "ground_state": {"method": "r²SCAN", "program": "our DFT code", "energy_above_hull_meV_per_atom": 54, "magnetic_order": "none"}, "notes_on_the_results": {"notes": ["Within 1.5 eV of the Fermi level the density of states, per eV and atom and averaged over about 0.1 eV, is highest (1.45) at −1.15 eV. Within 1.5 eV of the Fermi level it is lowest (0.50) at +0.30 eV."]}, "run_times": {"this_property": ["Our DFT code, r²SCAN single point with density of states (9 atoms, 390 k-points, 2,160-point k-mesh for the density of states): 54 s on 16 vCPUs (AMD EPYC)."]}}